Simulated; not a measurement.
{"formula": "LaSc3S6", "space_group": "P2_1/m", "property": "elastic stiffness", "method": {"name": "r²SCAN, from the stresses under strains of about 1% with the atoms relaxed, at 0 K", "program": "dft", "known_error": "In our tests of r²SCAN on semiconductors and insulators without moments, the bulk modulus was typically 6% from the measured one (167 crystals), and the shear modulus 4%, mostly too high (57)."}, "notes": ["The constants are the independent ones, in Voigt's notation, with x along a and y in the plane of a and b.", "The first three moduli are a polycrystal's, as Hill's means of Reuss's and Voigt's bounds, and they give the sound speeds and the Debye temperature. The hydrostatic bulk modulus is a single crystal's, in the limit of zero pressure. The minimum conductivity is Cahill's estimate of what vibrations alone would carry in the same solid fully disordered, at high temperature, and isn't the crystal's.", "An elastically stable crystal can still have unstable vibrations."], "values": {"bulk_modulus_GPa": 82.1, "shear_modulus_GPa": 40.9, "young_modulus_GPa": 105, "poisson_ratio": 0.29, "elastically_stable": true, "elastic_constants_GPa": {"C11": 127, "C12": 42.2, "C13": 59.9, "C22": 146, "C23": 60.2, "C33": 144, "C44": 47.5, "C55": 40.3, "C66": 36.0, "C15": 6.8, "C25": -0.2, "C35": -10.7, "C46": -4.3}, "density_g_per_cm3": 3.65, "hydrostatic_bulk_modulus_GPa": 81.6, "bulk_modulus_bounds_GPa": [81.6, 82.5], "shear_modulus_bounds_GPa": [40.0, 41.8], "universal_anisotropy_index": 0.23, "bulk_over_shear_modulus": 2.01, "young_moduli_along_x_y_z_GPa": [97.2, 118, 99.7], "linear_compressibilities_along_x_y_z_per_TPa": [5.02, 4.1, 3.13], "longitudinal_sound_speed_km_per_s": 6.12, "transverse_sound_speed_km_per_s": 3.35, "mean_sound_speed_km_per_s": 3.73, "debye_temperature_K": 402, "minimum_lattice_thermal_conductivity_W_per_m_K": 0.93}, "structure": {"cell": {"a": 10.72, "b": 3.838, "c": 10.926, "beta": 109.42}, "sites": [["La", "2e", 0.0553, 0.25, 0.2008], ["Sc", "2e", 0.1612, 0.25, 0.5912], ["Sc", "2e", 0.4513, 0.25, 0.3364], ["Sc", "2e", 0.6766, 0.25, 0.9986], ["S", "2e", 0.1286, 0.25, 0.9649], ["S", "2e", 0.3892, 0.25, 0.5536], ["S", "2e", 0.477, 0.25, 0.1117], ["S", "2e", 0.7189, 0.25, 0.7654], ["S", "2e", 0.7952, 0.25, 0.252], ["S", "2e", 0.9189, 0.25, 0.5847]], "relaxed_in": "r²SCAN", "starting_structure": "a calculated one from the Alexandria database"}, "ground_state": {"method": "r²SCAN", "program": "dft", "energy_above_hull_meV_per_atom": 32, "magnetic_order": "none"}, "notes_on_the_results": {"notes": ["The remaining notes are on the crystal's structure and ground state.", "At its size, the gap in r²SCAN is typically 20 to 40% too narrow, by our tests, and can be under half the real one."]}, "run_times": {"this_property": ["r²SCAN relaxation in a fixed cell for the elastic constants, 9 runs (20 atoms, 140 k-points): from 24 s (3 steps) to 75 s (5 steps) on 16 vCPUs (AMD EPYC), summing to 7.3 min."]}}